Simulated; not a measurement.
{"formula": "Sc2FeGeC", "space_group": "P4/mmm", "property": "magnetic ground state among collinear orders", "method": {"name": "r²SCAN", "program": "dft", "known_error": "On metals of V to Ni other than oxides and halides in our tests, it told rightly whether a magnet has a net moment or is an antiferromagnet in 82 of 96, made strong magnets' net moments 14% too large on average, and gave moments to 13 of 22 that have no magnetic order. Its competing phases and elements may have used any of our builds. Put on one zero, their energies agreed within 0.13 meV per atom in nine of ten, but about one magnetic run in fifty ended in another state."}, "notes": ["The moments are spins alone, and a site's is that within a sphere whose radius is about 0.4 of its atom's shortest bond.", "r²SCAN puts the magnetic metals Cr, Fe and Co too low in energy beside many of their compounds, so one that has been made can seem unstable, most of all where that element is among its competing phases.", "Plain r²SCAN's moments in the antiferromagnetic metals that we tested were about right where the measured ones are large, but 1 to 2 μB too high where those are about 2 μB or less. Plain r²SCAN also gives moments, small or large, to many metals that have no magnetic order."], "caution": "Some of these results are doubtful; see the notes after them.", "values": {"magnetic_order": "antiferromagnetic", "kind_of_order_is_decided_in_this_method": true, "net_moment_μB_per_formula_unit": 0.0, "site_moments_μB": {"Fe": [2.33, -2.33]}, "list_of_orders": [{"order": "the ground state's order (spins opposed in all of the Fe–Fe pairs at 3.82 Å and half at 4.49 Å)", "energy_meV_per_magnetic_atom": -268}, {"order": "spins opposed in all of the Fe–Fe pairs at 3.82 Å and none at 4.49 Å", "energy_meV_per_magnetic_atom": -207}, {"order": "spins opposed in all of the Fe–Fe pairs at 3.82 Å and all at 4.49 Å", "energy_meV_per_magnetic_atom": -183}, {"order": "spins opposed in none of the Fe–Fe pairs at 3.82 Å and half at 4.49 Å", "energy_meV_per_magnetic_atom": -96}, {"order": "parallel spins", "energy_meV_per_magnetic_atom": 0}]}, "structure": {"cell": {"a": 4.517, "c": 3.787}, "sites": [["Sc", "2e", 0, 0.5, 0.5], ["Fe", "1a", 0, 0, 0], ["Ge", "1c", 0.5, 0.5, 0], ["C", "1b", 0, 0, 0.5]], "relaxed_in": "r²SCAN", "starting_structure": "a calculated one from the Alexandria database"}, "ground_state": {"method": "r²SCAN", "program": "dft", "energy_above_hull_meV_per_atom": 28}, "notes_on_the_results": {"notes": ["By their coarse meshes of k-points, the list's energies can be several meV off.", "Spins are opposed in all of the Fe–Fe pairs at 3.79 Å and in half at 4.52 Å. The spins form alternating (101) layers, 2.9 Å apart.", "This is the lowest state found from 11 collinear starts. The list's distances and energies, per Fe, are from rougher runs with fewer k-points, on the structure relaxed from parallel spins. With the two compared states relaxed and with the full k-points, this state lies 274 meV per Fe below parallel spins. The list leaves out further states, from +24 up."]}}